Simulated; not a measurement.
{"material": "amorphous SiO₂/largely crystalline HfO₂ with an oxide layer of 50% Al and 50% Tm", "family": "dipole layers between amorphous silica and largely crystalline hafnia", "design": {"dopant": "Tm", "codopant": "Al", "share": 50}, "added_cations_1e14_per_cm2": {"Al": 3.63, "Tm": 3.63}, "method": "Learned potentials made this structure. NEP89 quenched the two films, and PET-MAD relaxed them, and then, with every mass set to 25 u, melted the middle of the stack at 5000 K, held it at 3200 K for 4.5 ps, cooled it to 1400 K in 9 ps and then to 100 K, and relaxed it. r²SCAN in our DFT code at 500 eV (PAW, Γ point, dipole correction) then relaxed it for up to 12 steps, towards 0.12 eV/Å. Atoms tagged 0 stayed where the potentials put them, and those tagged 2 moved as one body. The undoped stacks' and crystalline oxides' values were calculated beforehand in our DFT code, with the same PAW files. A threshold shift is the vacuum step of a blank, which is the same stack with a layer of HfO₂, less this stack's. The learned potential is poor for open 4f shells, so it melted Lu in place of Tm, and only the DFT relaxation tells the two apart. There Tm is trivalent, with its 4f electrons held in the core, so their levels are left out of the gap.", "check_against_measurements": "This method missed its check: for six elements, differences between mean shifts were 0.32 V off, where 0.25 was allowed and predicting no change gives 0.44. That supports a large change's direction, and not its size. The other quantities are unchecked. Measured with Al alone, in other stacks: +40 mV for each 10¹⁴/cm² (Suarez-Segovia et al., IEEE Electron Device Letters), and +0.12 V for 0.56 nm of its oxide (Zheng et al., IEEE Transactions on Electron Devices, 2022). No measured shift was compared for Tm.", "limits": "There is no silicon channel, gate metal or fixed charge, and the layer was put at the interface by hand. The potentials have no explicit long-range electrostatics. PET-MAD's energies favour large dipoles more than r²SCAN's do, so it probably exaggerates differences between layers. The slab's free faces can set its gap. The melt's height is fixed by an assumed volume for each oxide, which the added thickness mostly repeats.", "note": "This is one small glass. Its step scatters from glass to glass by 0.6 to 1.2 V, depending on the layer, so only the mean of many is a prediction. A state's shares are as our DFT code divides it among the atoms, and another division would give other shares.", "caution": "Some of these results are doubtful; see the notes after them.", "zero_of_the_shifts": "The blank only adds HfO₂ to HfO₂, which should shift nothing, yet its vacuum step lies 0.26 ± 0.05 V from that of the stack with no layer, for an unknown cause. So the zero of these shifts is unsure by about that much, and those from the blank were mostly more negative than the measured ones. This layer's mean shift is negative from the blank and positive from the stack with no layer, so the calculation doesn't show which way it moves a threshold.", "threshold_shift_of_all_cells_V": {"mean": -0.088, "standard_error": 0.086, "cells": 127, "mean_from_the_stack_with_no_layer": 0.173}, "r2SCAN": {"vacuum_step_hafnia_less_silica_eV": -2.143, "slab_gap_eV": 3.915, "highest_filled_state_shares": {"O": 0.95, "Si": 0.0, "Hf": 0.04, "Tm": 0.0, "Al": 0.01}, "lowest_empty_state_shares": {"O": 0.4, "Si": 0.0, "Hf": 0.6, "Tm": 0.0, "Al": 0.0}, "threshold_shift_V": 0.848, "largest_force_left_eV_per_angstrom": 0.09, "dopants": {"Al": {"effective_coordination_number": 3.93, "oxygen_bond_angstrom": 1.778, "share_of_its_oxygens_on_Si": 0.57, "share_of_its_oxygens_on_Hf": 0.36}, "Tm": {"effective_coordination_number": 5.47, "oxygen_bond_angstrom": 2.213, "share_of_its_oxygens_on_Si": 0.22, "share_of_its_oxygens_on_Hf": 0.67}}, "Si_O_Si_bridges": 42, "oxygens_on_one_Si": 12, "O_O_bonds": 0}, "structure_from_the_learned_potentials": {"cell_angstrom": [10.5, 10.5, 29.0], "elements": "O O Si O O O O Si O O O Si O O O Si O Si Si O O O O O O O Si O Si Si O O O Si O O Si O Si O Si O O O O Si O O Si O Si O O O O Si O O Si O O Si Si O O Si Si O Si Si O O O O Hf O O O O O O O O O Hf Hf O Hf Hf O O Hf O Hf O O O Hf O Hf Hf O O O O O O Hf Hf O O O Hf Hf O O Hf O Hf O O Hf O O O Hf O O O O Hf Hf O Hf O O O Hf O O O O Hf Hf Tm Tm O O O O O O Al O Al O Al O O O Al O Tm Tm", "tags": "10001001100001100100101100100110101011111001100111110011100001001111001122121112221222121112211211212121222122111212121122221221111222112111212111111111111111111111", "positions_angstrom": [[6.352, 9.122, 10.026], [10.329, 9.98, 5.592], [3.38, 1.358, 6.295], [6.757, 5.049, 8.489], [0.667, 9.463, 10.143], [6.169, 8.656, 5.792], [4.841, 9.188, 7.974], [3.613, 8.983, 12.03], [1.563, 5.24, 13.778], [3.032, 5.545, 5.367], [8.821, 7.913, 5.668], [7.364, 7.682, 6.335], [7.902, 3.769, 6.52], [7.659, 5.683, 12.367], [3.155, 2.132, 10.489], [0.332, 0.782, 6.41], [10.494, 8.426, 7.7], [4.197, 2.091, 9.28], [10.331, 9.633, 8.789], [9.469, 2.91, 8.516], [9.168, 4.175, 10.856], [4.723, 3.605, 9.116], [4.956, 5.778, 10.454], [5.302, 0.929, 9.547], [10.488, 4.592, 6.812], [1.016, 7.548, 5.401], [10.225, 3.555, 9.833], [3.54, 8.05, 6.029], [9.413, 3.357, 6.956], [3.957, 6.096, 11.704], [6.756, 5.158, 16.252], [0.295, 0.471, 8.014], [8.058, 8.001, 13.372], [10.304, 8.426, 6.07], [4.428, 7.589, 12.198], [1.853, 0.997, 5.975], [0.859, 9.724, 11.728], [2.376, 6.154, 11.486], [1.924, 2.084, 11.504], [1.3, 4.721, 17.844], [7.823, 6.412, 16.332], [9.912, 2.078, 6.088], [6.963, 6.157, 6.032], [6.638, 3.784, 10.894], [0.781, 4.665, 9.271], [3.625, 4.202, 6.133], [1.872, 6.428, 7.532], [1.981, 8.586, 12.212], [7.693, 8.507, 9.399], [3.8, 9.476, 10.479], [5.816, 4.59, 9.758], [8.159, 7.49, 10.55], [3.558, 1.579, 7.902], [3.666, 2.724, 5.443], [2.32, 2.922, 12.839], [5.026, 9.822, 9.472], [4.027, 10.052, 13.121], [4.324, 0.111, 5.828], [2.386, 6.914, 6.049], [5.187, 4.408, 6.5], [7.48, 7.823, 7.935], [8.523, 7.009, 12.05], [4.714, 9.126, 6.373], [2.556, 3.998, 7.356], [10.09, 6.787, 12.065], [7.897, 4.144, 11.867], [2.832, 4.241, 13.604], [0.585, 2.513, 10.711], [6.7, 4.818, 6.878], [1.29, 4.928, 7.768], [8.085, 3.276, 13.194], [8.766, 9.703, 9.193], [6.496, 5.689, 23.569], [1.245, 8.443, 21.808], [3.268, 2.662, 16.885], [1.237, 5.715, 21.617], [9.392, 9.549, 15.501], [10.301, 3.537, 16.035], [9.988, 7.048, 19.687], [4.749, 8.445, 21.796], [4.748, 0.47, 21.611], [6.496, 0.439, 23.564], [0.855, 7.216, 17.506], [2.993, 5.69, 23.563], [9.998, 9.563, 22.106], [8.244, 1.726, 23.201], [8.303, 6.907, 17.854], [8.244, 6.975, 23.198], [1.189, 0.517, 19.365], [2.983, 4.636, 20.015], [2.844, 6.571, 16.124], [4.745, 1.728, 23.195], [4.744, 3.193, 21.806], [4.873, 0.426, 19.471], [6.428, 4.489, 19.848], [9.995, 8.128, 23.633], [3.902, 1.394, 15.6], [8.243, 0.501, 19.571], [6.493, 8.13, 23.62], [4.612, 5.715, 19.382], [4.745, 6.98, 23.19], [8.11, 9.674, 17.971], [6.493, 2.88, 23.63], [4.514, 4.366, 17.604], [1.241, 3.191, 21.805], [9.992, 5.686, 23.569], [8.251, 8.44, 21.808], [9.985, 8.439, 18.246], [9.99, 4.31, 22.098], [9.992, 2.878, 23.626], [6.449, 6.947, 19.677], [10.093, 4.492, 19.944], [8.285, 5.624, 19.526], [2.992, 4.311, 22.098], [10.001, 9.738, 19.934], [2.999, 8.129, 23.62], [2.901, 8.203, 17.335], [9.999, 0.437, 23.577], [10.356, 3.352, 18.007], [4.768, 9.446, 18.118], [2.993, 2.879, 23.625], [2.998, 9.562, 22.095], [8.251, 0.464, 21.62], [4.746, 5.715, 21.613], [2.99, 7.091, 19.262], [1.244, 1.726, 23.197], [3.0, 0.438, 23.562], [8.444, 4.179, 18.08], [5.38, 6.866, 14.527], [6.536, 9.668, 19.976], [4.602, 5.728, 15.866], [6.495, 4.311, 22.1], [8.242, 3.186, 21.806], [1.242, 6.977, 23.197], [9.819, 1.636, 19.052], [1.225, 9.577, 18.023], [8.243, 5.714, 21.617], [1.324, 5.92, 19.454], [1.659, 2.006, 18.016], [4.946, 6.946, 17.565], [1.241, 0.468, 21.617], [2.99, 10.327, 19.966], [6.502, 9.562, 22.095], [6.401, 8.287, 18.269], [0.798, 5.82, 15.75], [8.366, 3.726, 15.2], [3.368, 4.046, 15.18], [6.701, 1.662, 19.395], [7.152, 7.882, 16.057], [3.343, 9.23, 15.813], [7.467, 2.125, 16.339], [4.127, 4.932, 12.882], [6.494, 8.159, 14.371], [0.583, 7.502, 14.33], [1.2, 6.75, 12.73], [9.066, 5.906, 15.484], [4.262, 10.333, 14.831], [6.047, 9.836, 14.829], [10.079, 9.621, 12.645], [1.645, 0.594, 11.998], [9.79, 8.662, 14.072], [4.502, 1.901, 18.224], [6.431, 3.229, 17.971], [7.699, 0.05, 15.969]]}, "structure_after_r2SCAN": {"cell_angstrom": [10.5, 10.5, 29.0], "elements": "O O Si O O O O Si O O O Si O O O Si O Si Si O O O O O O O Si O Si Si O O O Si O O Si O Si O Si O O O O Si O O Si O Si O O O O Si O O Si O O Si Si O O Si Si O Si Si O O O O Hf O O O O O O O O O Hf Hf O Hf Hf O O Hf O Hf O O O Hf O Hf Hf O O O O O O Hf Hf O O O Hf Hf O O Hf O Hf O O Hf O O O Hf O O O O Hf Hf O Hf O O O Hf O O O O Hf Hf Tm Tm O O O O O O Al O Al O Al O O O Al O Tm Tm", "tags": "10001001100001100100101100100110101011111001100111110011100001001111001122121112221222121112211211212121222122111212121122221221111222112111212111111111111111111111", "positions_angstrom": [[6.379, 9.103, 10.038], [10.329, 9.98, 5.592], [3.38, 1.358, 6.295], [6.757, 5.049, 8.489], [0.594, 9.417, 10.181], [6.169, 8.656, 5.792], [4.841, 9.188, 7.974], [3.672, 9.006, 11.922], [1.633, 5.048, 13.45], [3.032, 5.545, 5.367], [8.821, 7.913, 5.668], [7.364, 7.682, 6.335], [7.902, 3.769, 6.52], [7.781, 5.627, 12.318], [3.204, 2.0, 10.42], [0.332, 0.782, 6.41], [10.494, 8.426, 7.7], [4.26, 2.067, 9.24], [10.331, 9.633, 8.789], [9.469, 2.91, 8.516], [9.231, 4.176, 10.814], [4.723, 3.605, 9.116], [5.098, 5.827, 10.39], [5.4, 0.932, 9.471], [10.488, 4.592, 6.812], [1.016, 7.548, 5.401], [10.272, 3.527, 9.802], [3.54, 8.05, 6.029], [9.413, 3.357, 6.956], [4.074, 6.129, 11.596], [7.042, 5.019, 15.886], [0.295, 0.471, 8.014], [8.224, 7.94, 13.272], [10.304, 8.426, 6.07], [4.502, 7.622, 12.113], [1.853, 0.997, 5.975], [0.888, 9.663, 11.75], [2.515, 6.163, 11.28], [1.978, 1.99, 11.416], [1.689, 4.469, 17.525], [8.081, 6.289, 15.973], [9.912, 2.078, 6.088], [6.963, 6.157, 6.032], [6.673, 3.744, 10.861], [0.812, 4.657, 9.274], [3.625, 4.202, 6.133], [1.872, 6.428, 7.532], [2.068, 8.558, 12.12], [7.714, 8.505, 9.38], [3.814, 9.499, 10.379], [5.852, 4.564, 9.735], [8.233, 7.452, 10.482], [3.558, 1.579, 7.902], [3.666, 2.724, 5.443], [2.506, 2.76, 12.732], [5.083, 9.832, 9.437], [4.152, 10.116, 12.939], [4.324, 0.111, 5.828], [2.386, 6.914, 6.049], [5.187, 4.408, 6.5], [7.48, 7.823, 7.935], [8.631, 6.949, 11.954], [4.714, 9.126, 6.373], [2.556, 3.998, 7.356], [10.21, 6.82, 12.017], [7.956, 4.086, 11.798], [2.954, 4.126, 13.402], [0.637, 2.477, 10.666], [6.7, 4.818, 6.878], [1.29, 4.928, 7.768], [8.169, 3.148, 13.067], [8.757, 9.723, 9.171], [6.808, 5.45, 23.2], [1.558, 8.204, 21.439], [3.492, 2.598, 16.708], [1.55, 5.476, 21.248], [9.808, 8.948, 15.654], [10.644, 3.35, 15.762], [10.253, 6.812, 19.26], [5.062, 8.206, 21.427], [5.06, 0.23, 21.242], [6.808, 0.2, 23.195], [1.208, 6.986, 17.233], [3.306, 5.451, 23.193], [10.311, 9.324, 21.736], [8.556, 1.486, 22.832], [8.546, 6.752, 17.493], [8.557, 6.735, 22.829], [1.477, 0.268, 19.032], [3.308, 4.419, 19.658], [3.159, 6.455, 15.803], [5.058, 1.488, 22.826], [5.057, 2.954, 21.437], [5.158, 0.218, 19.128], [6.739, 4.255, 19.502], [10.308, 7.888, 23.264], [4.186, 1.378, 15.404], [8.534, 0.282, 19.209], [6.806, 7.891, 23.251], [4.921, 5.519, 19.043], [5.058, 6.74, 22.821], [8.302, 9.546, 17.603], [6.806, 2.641, 23.26], [4.843, 4.191, 17.276], [1.554, 2.951, 21.436], [10.305, 5.446, 23.2], [8.564, 8.2, 21.439], [10.295, 8.283, 17.711], [10.303, 4.07, 21.729], [10.304, 2.639, 23.257], [6.772, 6.723, 19.339], [10.419, 4.262, 19.578], [8.604, 5.462, 19.148], [3.304, 4.072, 21.729], [10.289, 9.502, 19.525], [3.311, 7.89, 23.25], [3.22, 8.06, 17.015], [10.311, 0.198, 23.208], [10.67, 3.14, 17.742], [5.066, 9.268, 17.76], [3.305, 2.64, 23.256], [3.311, 9.323, 21.725], [8.563, 0.225, 21.251], [5.059, 5.475, 21.244], [3.309, 6.897, 18.954], [1.556, 1.487, 22.828], [3.312, 0.199, 23.193], [8.751, 4.005, 17.688], [5.596, 6.731, 14.228], [6.827, 9.437, 19.635], [4.869, 5.553, 15.544], [6.808, 4.072, 21.731], [8.554, 2.947, 21.436], [1.555, 6.737, 22.828], [10.104, 1.424, 18.73], [1.542, 9.397, 17.63], [8.555, 5.475, 21.247], [1.622, 5.753, 19.094], [1.926, 1.806, 17.775], [5.243, 6.758, 17.244], [1.553, 0.228, 21.247], [3.282, 10.06, 19.61], [6.814, 9.323, 21.726], [6.692, 8.092, 17.942], [1.151, 5.551, 15.517], [8.669, 3.576, 15.039], [3.431, 3.968, 14.983], [6.984, 1.435, 19.092], [7.358, 7.758, 15.759], [3.6, 9.156, 15.528], [7.863, 1.845, 16.108], [4.221, 4.913, 12.736], [6.615, 8.077, 14.139], [0.975, 7.312, 14.192], [1.371, 6.65, 12.547], [9.372, 5.797, 15.179], [4.501, 10.328, 14.627], [6.274, 9.772, 14.587], [10.219, 9.561, 12.826], [1.642, 0.543, 11.966], [10.076, 8.301, 14.028], [4.741, 1.774, 18.02], [6.714, 2.989, 17.692], [8.1, -0.18, 15.58]]}, "notes_on_the_results": {"known_limit": "Where our DFT code holds a lanthanide's 4f shell in the core, it uses pslibrary's PAW files with an added f projector. That projector was set by agreement with VASP, so a repeat in VASP isn't wholly independent. "}, "run_times": ["melt and quench of 2 cells with the learned potential PET-MAD, 64 runs (164 atoms): 3,037 to 5,929 s each on 4 vCPUs (AMD EPYC, Intel Xeon).", "r²SCAN relaxation in our DFT code, 127 runs (164 atoms): 94 to 840 s each on 16 vCPUs (AMD EPYC, Intel Xeon).", "HSE06 single point in our DFT code, 4 runs (164 atoms): 530 to 1,198 s each on 16 vCPUs (AMD EPYC, Intel Xeon)."]}